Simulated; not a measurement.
{"formula": "CsRb4NaBi2", "space_group": "P-6m2", "property": "Bader charges", "method": {"name": "r²SCAN+rVV10, with Bader's analysis of the density", "program": "our DFT code", "known_error": "In our tests on over 100 crystals, our DFT code's and VASP's mean charges of an element differed by 0.01 e in the median, and by about 0.3 e at most, in perchlorates, where our DFT code's match a calculation with all the electrons."}, "notes": ["Sites are numbered by element in the order of the structure's list, and are given only where an element's atoms differ by 0.05 e or more.", "A Bader charge is not an oxidation state: in a salt it's usually smaller, and in an alloy it also counts how the atoms share the space.", "Our own script averages the atoms' charges, and gives any maximum of the density on a bond between two like atoms of a non-metal or metalloid to those atoms.", "Electrons between the atoms, as in an electride, count as an atom's unless the density has a maximum there.", "The values leave out spin–orbit coupling."], "structure": {"cell": {"a": 6.28, "c": 11.317}, "sites": [["Cs", "1a", 0, 0, 0], ["Rb", "2h", "1/3", "2/3", 0.335], ["Rb", "2i", "2/3", "1/3", 0.1651], ["Na", "1b", 0, 0, 0.5], ["Bi", "1c", "1/3", "2/3", 0], ["Bi", "1f", "2/3", "1/3", 0.5]], "relaxed_in": "r²SCAN+rVV10", "starting_structure": "a calculated one from the Open Quantum Materials Database"}, "values": {"mean_charges_e": {"Cs": 0.58, "Rb": 0.67, "Na": 0.74, "Bi": -2.0}, "charges_of_unlike_sites_e": {"Bi1": -1.89, "Bi2": -2.11}, "mean_basin_volumes_Å3": {"Cs": 44.0, "Rb": 36.1, "Na": 18.0, "Bi": 86.5}}, "ground_state": {"method": "r²SCAN+rVV10", "program": "our DFT code", "energy_above_hull_meV_per_atom": 68, "magnetic_order": "none"}, "notes_on_the_results": {"notes": ["The remaining notes are on the crystal's structure and ground state.", "Spin–orbit coupling takes the ground state's density of states at the Fermi level from 0.09 to 0.00 per eV per atom."]}, "run_times": {"this_property": ["Our DFT code, r²SCAN+rVV10 single point with Bader charges (8 atoms, 320 k-points): 55 s on 4 vCPUs (Intel Xeon)."]}}